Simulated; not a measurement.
{"formula": "AgSiBO4", "space_group": "I-4", "property": "Pockels effect", "method": {"name": "r²SCAN perturbation theory for χ⁽²⁾, the Raman tensors, the Born charges and the vibrations at Γ, in a clamped cell at 0 K and at low optical frequency", "program": "The DFT code, with our own scripts for combining those by Veithen, Gonze and Ghosez's formula", "known_error": "In our tests on ten bulk crystals with gaps over 1.5 eV in r²SCAN, a main entry was typically 16% from the measured one and 0.6 to 1.3 times it, but three or four times off against films of AlN and GaN, and other entries were rougher."}, "notes": ["r is in Voigt's notation, with x, y and z along a, b and c. Symmetry gives the entries that aren't listed, and all change sign in the inverted crystal.", "Each largest value is over all polarisations of the light and directions of the field. The field's sense, which isn't given, is the one that makes r positive, and its parts' signs follow that.", "A field E changes the refractive index n by −n³rE/2.", "The remaining notes are on the crystal's structure and ground state.", "r²SCAN puts Cu's and Ag's filled d levels too high, so such a compound's gap is typically 0.8 to 1.5 eV too narrow, and can close."], "values": {"largest_r_pm_per_V": 0.72, "largest_n3r_pm_per_V": 3.77, "largest_n3r_over_the_permittivity_along_the_field_pm_per_V": 0.58, "of_the_largest_r": {"light_polarised": "at θ = 50° from z and φ = 10° from x", "field": "at θ = 64° from z and φ = 6° from x", "electrons_part_pm_per_V": 0.22, "ions_part_pm_per_V": 0.5, "clamped_permittivity_along_the_field": 6.5, "vibrations_that_give_most": [{"frequency_cm-1": 125, "part_pm_per_V": 0.43, "kinetic_energy": "53% on O and 36% on Ag"}, {"frequency_cm-1": 116, "part_pm_per_V": 0.15, "kinetic_energy": "49% on Ag, 32% on O and 15% on Si"}, {"frequency_cm-1": 558, "part_pm_per_V": -0.11, "kinetic_energy": "60% on O and 34% on Si"}]}, "r_pm_per_V": {"r51": 0.63, "r13": 0.49, "r63": 0.18, "r41": 0.18}, "electrons_parts_pm_per_V": {"r51": 0.12, "r13": 0.12, "r63": 0.26, "r41": 0.27}, "ions_parts_pm_per_V": {"r51": 0.52, "r13": 0.37, "r63": -0.08, "r41": -0.09}, "refractive_indices_for_light_polarised": {"across c": 1.744, "along c": 1.728}}, "structure": {"cell": {"a": 4.757, "c": 6.935}, "sites": [["Ag", "2a", 0, 0, 0], ["Si", "2b", 0, 0, 0.5], ["B", "2c", 0, 0.5, 0.25], ["O", "8g", 0.1022, 0.2649, 0.3692]], "relaxed_in": "r²SCAN", "starting_structure": "a calculated one from the Alexandria database"}, "ground_state": {"method": "r²SCAN", "program": "dft", "energy_above_hull_meV_per_atom": 40, "magnetic_order": "none"}, "notes_on_the_results": {"notes": ["The electrons' response keeps r²SCAN's own gap, which is about 3.1 eV on its k-mesh, though a mesh can miss the band edges. The cell is clamped, as above its acoustic resonances, so the part that a piezoelectric strain adds is left out.", "The product n³r is largest for about the same light and field as r.", "The ratio of n³r to the clamped permittivity along the field is largest for about the same light and field as r."]}, "run_times": {"this_property": ["r²SCAN DFPT Raman tensors and χ⁽²⁾ with their ground state (7 atoms, 4×4×4 k-mesh, 5×5×5 k-mesh for the density and further k-points of its own for the field's response): 13 s on 16 vCPUs (AMD EPYC).", "r²SCAN DFPT Γ-point phonons, permittivity and Born charges with their ground state (7 atoms, 5×5×5 k-mesh, further k-points of its own for the field's response): 20 s on 16 vCPUs (Intel Xeon).", "Together these used 8.8 vCPU-minutes."]}}